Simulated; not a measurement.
{"material": "amorphous Sr₀.₈Si₀.₂O₁.₂ on Si", "family": "amorphous insulators on silicon, germanium and other cubic channels", "design": {"channel": "Si", "host": "Sr", "guest": "Si", "share": 0.2, "nitrogen": 0}, "what": "one cell of amorphous Sr₀.₈Si₀.₂O₁.₂", "formula": "Sr36O54Si9", "method": "Quenched from the melt with the learned potential PET-MAD, which also gave the vibrations, and relaxed with its cell in r²SCAN (our DFT code). The gap with vibrations is from one snapshot, so its difference from the gap at rest is noisy. A gap is at Γ. It passes over one filled level for every 20 anions, and up to as many empty ones that are spread over fewer than ten atoms. Our DFT code is version 0.2.0, and VASP is version 6.6.1, in our patched build r10. PET-MAD gives forces in two ways, as the gradient of its energy and by a quicker direct prediction, which needn't agree with it. This cell was quenched with the gradient, and the glasses in the method's own check against measurements with the direct forces. The optical permittivity is from r²SCAN in VASP.", "check_against_measurements": {"summary": "This method failed its check, against internal photoemission from one group on 12 channels and photoemission from seven groups on silicon. Between channels, a change in the insulator's conduction edge over the channel's valence edge was 0.68 eV off (root mean square), where 0.5 was allowed and predicting no change gives 0.70. A change of insulator was 0.69 eV off for electrons, against 0.64, and 0.87 for holes, against 0.92. Without silica, both were about twice as far off as predicting no change. Against internal photoemission, the conduction edges of insulators other than silica lay 0.5 eV too low on silicon, on average, and 0.5 eV too high on germanium. Barriers for holes were 0.7 eV too high on average, and Al₂O₃'s and HfO₂'s on silicon 0.9 to 2.3 eV too high. Nine of the alloy channels weren't compared, SiGe among them. The channel's gap, which the barrier for electrons subtracts, is unchecked, as are the density, the permittivity and the bonds.", "properties": {}}, "caveats": ["By our own rule, a cell is partly crystallised if its cations' strongest Bragg peak is over half a perfect crystal's. Glassy ones have 0.15 to 0.4 of it, and some lie between.", "The hybrid's gaps of these glasses can miss those of real films by about 2 eV either way. Silica's is 9.9 eV against a measured 8.9 (Afanas'ev and Stesmans, 2000)."], "quench_ps": 13.8, "partly_crystallised": false, "density_g_cm3": 4.063, "optical_permittivity_zz": 2.986, "gap_ev": {"r2scan": 3.114, "hse06": 4.098, "dielectric_dependent_pbe0": 5.565, "dielectric_dependent_pbe0_with_vibrations": 5.485}, "cations": {"Si": {"anions_around": 4.0, "median_bond_angstrom": 1.638}, "Sr": {"anions_around": 5.639, "median_bond_angstrom": 2.528}}, "largest_force_left_ev_angstrom": 0.062, "structure_from_learned_potential": {"lattice_angstrom": [[12.097, 0.0, 0.0], [0.0, 12.097, 0.0], [0.0, 0.0, 12.097]], "sites_fractional": [["O", 0.2017, 0.0752, 0.7081], ["Sr", 0.6185, 0.0977, 0.3193], ["O", 0.7067, 0.5052, 0.9081], ["O", 0.5051, 0.6199, 0.3684], ["Sr", 0.1246, 0.4, 0.2862], ["Sr", 0.1781, 0.204, 0.5387], ["O", 0.6707, 0.2052, 0.7323], ["Sr", 0.2447, 0.8979, 0.5996], ["O", 0.405, 0.2288, 0.6387], ["O", 0.9679, 0.4927, 0.8389], ["Sr", 0.5779, 0.3381, 0.6114], ["O", 0.227, 0.4743, 0.6826], ["Sr", 0.1397, 0.5987, 0.8325], ["O", 0.5528, 0.1473, 0.5009], ["O", 0.3203, 0.4704, 0.2309], ["Si", 0.0354, 0.6604, 0.1516], ["Sr", 0.812, 0.7909, 0.5776], ["Sr", 0.8501, 0.6245, 0.9566], ["O", 0.0086, 0.7844, 0.2005], ["Sr", 0.5301, 0.1104, 0.8462], ["O", 0.5112, 0.4855, 0.7294], ["O", 0.6981, 0.7618, 0.0819], ["Sr", 0.4701, 0.3699, 0.2903], ["Si", 0.2207, 0.0792, 0.8415], ["O", 0.2059, 0.7701, 0.7697], ["O", 0.9271, 0.38, 0.3385], ["Sr", 0.7321, 0.8708, 0.9081], ["O", 0.8913, 0.9781, 0.6726], ["O", 0.412, 0.7432, 0.0652], ["Sr", 0.3318, 0.3421, 0.7898], ["Sr", 0.7106, 0.0654, 0.6082], ["O", 0.6312, 0.8785, 0.6149], ["Si", 0.1206, 0.1473, 0.2046], ["O", 0.8274, 0.7359, 0.7806], ["O", 0.1267, 0.9966, 0.892], ["O", 0.8301, 0.4472, 0.6693], ["Sr", 0.0815, 0.7664, 0.3987], ["O", 0.9926, 0.1292, 0.5505], ["O", 0.8999, 0.2256, 0.9367], ["Sr", 0.6887, 0.5888, 0.7256], ["Sr", 0.8391, 0.0931, 0.063], ["Si", 0.6226, 0.5674, 0.4145], ["Si", 0.5214, 0.8913, 0.69], ["O", 0.9041, 0.703, 0.4309], ["O", 0.1978, 0.2086, 0.8812], ["O", 0.5389, 0.8871, 0.8218], ["Sr", 0.6018, 0.2343, 0.084], ["O", 0.0003, 0.0887, 0.1863], ["Sr", 0.8723, 0.5145, 0.4685], ["Sr", 0.9866, 0.1306, 0.7747], ["O", 0.1968, 0.6177, 0.521], ["O", 0.845, 0.9961, 0.4616], ["O", 0.1335, 0.1849, 0.3336], ["Sr", 0.0061, 0.8547, 0.797], ["O", 0.0078, 0.318, 0.7243], ["O", 0.7534, 0.2073, 0.2207], ["O", 0.91, 0.9304, 0.9569], ["Sr", 0.9174, 0.1833, 0.3539], ["Si", 0.44, 0.1191, 0.5708], ["O", 0.0864, 0.67, 0.0247], ["O", 0.92, 0.5893, 0.1476], ["O", 0.2133, 0.0557, 0.1655], ["Si", 0.9583, 0.4404, 0.7133], ["O", 0.7117, 0.5833, 0.3126], ["O", 0.6439, 0.0466, 0.0056], ["Sr", 0.0557, 0.3292, 0.9532], ["O", 0.1362, 0.2601, 0.1292], ["Si", 0.1571, 0.4997, 0.5715], ["Sr", 0.3227, 0.1947, 0.0576], ["O", 0.2992, 0.8257, 0.4056], ["Sr", 0.0699, 0.9278, 0.0729], ["O", 0.045, 0.9085, 0.537], ["O", 0.4643, 0.1764, 0.2145], ["Sr", 0.8181, 0.7481, 0.2542], ["Sr", 0.2794, 0.5941, 0.0811], ["O", 0.5388, 0.9219, 0.2955], ["Sr", 0.3439, 0.8394, 0.8948], ["O", 0.4782, 0.0206, 0.6618], ["Sr", 0.3666, 0.6151, 0.6937], ["O", 0.1648, 0.4013, 0.4832], ["O", 0.6653, 0.637, 0.5221], ["O", 0.3401, 0.0704, 0.498], ["O", 0.027, 0.5167, 0.6204], ["O", 0.34, 0.0427, 0.8943], ["Sr", 0.5146, 0.4698, 0.9389], ["Sr", 0.7862, 0.4189, 0.2087], ["Sr", 0.5475, 0.8951, 0.1027], ["Sr", 0.3425, 0.0031, 0.311], ["O", 0.4661, 0.2779, 0.9366], ["Si", 0.9498, 0.0027, 0.5492], ["Sr", 0.7736, 0.3322, 0.8368], ["O", 0.5846, 0.432, 0.1386], ["O", 0.3101, 0.5233, 0.8997], ["O", 0.4279, 0.8054, 0.6492], ["Sr", 0.5682, 0.629, 0.1616], ["Sr", 0.3037, 0.6264, 0.3543], ["O", 0.6098, 0.4357, 0.4377], ["Sr", 0.505, 0.8068, 0.4487], ["O", 0.1288, 0.6097, 0.2352]]}, "structure_after_r2scan": {"lattice_angstrom": [[12.121, 0.417, -0.151], [0.417, 12.015, 0.36], [-0.151, 0.36, 12.015]], "sites_fractional": [["O", 0.2267, 0.0701, 0.7245], ["Sr", 0.6305, 0.0837, 0.3208], ["O", 0.6899, 0.5194, 0.9034], ["O", 0.5053, 0.6311, 0.3423], ["Sr", 0.1195, 0.4024, 0.2984], ["Sr", 0.181, 0.1975, 0.5451], ["O", 0.6648, 0.2213, 0.7279], ["Sr", 0.2435, 0.9072, 0.5969], ["O", 0.3962, 0.2341, 0.6294], ["O", 0.9658, 0.5015, 0.8447], ["Sr", 0.5506, 0.359, 0.6158], ["O", 0.2352, 0.4803, 0.682], ["Sr", 0.1419, 0.5852, 0.8337], ["O", 0.546, 0.1609, 0.4866], ["O", 0.3151, 0.4501, 0.2577], ["Si", 0.0351, 0.6711, 0.1404], ["Sr", 0.8317, 0.7923, 0.5828], ["Sr", 0.8415, 0.6229, 0.9518], ["O", 0.9981, 0.792, 0.1915], ["Sr", 0.5322, 0.1193, 0.8436], ["O", 0.5007, 0.5218, 0.7185], ["O", 0.699, 0.7727, 0.0671], ["Sr", 0.4819, 0.3533, 0.2976], ["Si", 0.2363, 0.0561, 0.8606], ["O", 0.222, 0.7469, 0.7494], ["O", 0.9233, 0.3751, 0.3404], ["Sr", 0.7571, 0.8933, 0.9023], ["O", 0.8898, 0.9892, 0.6902], ["O", 0.4102, 0.6647, 0.0112], ["Sr", 0.296, 0.3132, 0.7931], ["Sr", 0.7069, 0.0768, 0.613], ["O", 0.6418, 0.8712, 0.6162], ["Si", 0.1249, 0.1477, 0.2139], ["O", 0.8446, 0.7481, 0.7878], ["O", 0.1776, 0.9422, 0.899], ["O", 0.8247, 0.4779, 0.6721], ["Sr", 0.0723, 0.7684, 0.398], ["O", 0.0074, 0.118, 0.5585], ["O", 0.8835, 0.2435, 0.9533], ["Sr", 0.6678, 0.6208, 0.7185], ["Sr", 0.8441, 0.0982, 0.0744], ["Si", 0.6191, 0.568, 0.4002], ["Si", 0.5361, 0.8968, 0.6933], ["O", 0.9012, 0.7035, 0.4264], ["O", 0.1728, 0.171, 0.9038], ["O", 0.5606, 0.89, 0.8259], ["Sr", 0.5992, 0.2405, 0.077], ["O", 0.0082, 0.09, 0.1966], ["Sr", 0.867, 0.5125, 0.4665], ["Sr", 0.9808, 0.1306, 0.8038], ["O", 0.1854, 0.607, 0.5004], ["O", 0.844, 0.008, 0.4749], ["O", 0.1438, 0.1711, 0.3451], ["Sr", 0.0244, 0.845, 0.8058], ["O", 0.9924, 0.3242, 0.735], ["O", 0.7514, 0.2049, 0.2266], ["O", 0.9345, 0.9697, 0.943], ["Sr", 0.9231, 0.1786, 0.3619], ["Si", 0.4435, 0.1271, 0.565], ["O", 0.0821, 0.6871, 0.0129], ["O", 0.9281, 0.5943, 0.1415], ["O", 0.2208, 0.0607, 0.1668], ["Si", 0.9516, 0.4546, 0.7206], ["O", 0.7143, 0.5717, 0.3045], ["O", 0.6558, 0.0539, 0.0054], ["Sr", 0.0524, 0.3334, 0.9634], ["O", 0.1301, 0.2688, 0.1448], ["Si", 0.1505, 0.498, 0.5744], ["Sr", 0.3168, 0.2151, 0.0606], ["O", 0.3064, 0.8191, 0.4211], ["Sr", 0.0862, 0.9336, 0.076], ["O", 0.0317, 0.8901, 0.5612], ["O", 0.4698, 0.1694, 0.2078], ["Sr", 0.8115, 0.7396, 0.2448], ["Sr", 0.2691, 0.5484, 0.0843], ["O", 0.5452, 0.9164, 0.2839], ["Sr", 0.3551, 0.8168, 0.8752], ["O", 0.5019, 0.0327, 0.6612], ["Sr", 0.3484, 0.6387, 0.6375], ["O", 0.1446, 0.3922, 0.5012], ["O", 0.6576, 0.6397, 0.5047], ["O", 0.3476, 0.0676, 0.5014], ["O", 0.0265, 0.5274, 0.6305], ["O", 0.3617, 0.0413, 0.9167], ["Sr", 0.4979, 0.4844, 0.9213], ["Sr", 0.786, 0.4089, 0.2009], ["Sr", 0.5492, 0.917, 0.0828], ["Sr", 0.3535, 0.0137, 0.3126], ["O", 0.459, 0.2854, 0.9236], ["Si", 0.9483, 0.0027, 0.5675], ["Sr", 0.7651, 0.3479, 0.8287], ["O", 0.5765, 0.4286, 0.1343], ["O", 0.2301, 0.4285, 0.9419], ["O", 0.4367, 0.821, 0.6603], ["Sr", 0.5715, 0.6265, 0.1358], ["Sr", 0.3056, 0.6276, 0.3415], ["O", 0.6009, 0.439, 0.4379], ["Sr", 0.5145, 0.8033, 0.4478], ["O", 0.1347, 0.6168, 0.2257]]}, "run_times": ["r²SCAN and HSE06 on the channel's crystal in our DFT code (8 atoms): 26 s on 16 vCPUs (Intel Xeon).", "melt and quench of the insulator on the channel with PET-MAD, 10 runs (214 atoms): 518 to 1,277 s each on 16 vCPUs (AMD EPYC, Intel Xeon).", "r²SCAN relaxation of the stack in our DFT code, 10 runs (214 atoms): 143 to 345 s each on 16 vCPUs (AMD EPYC, Intel Xeon).", "melt, quench and vibrations of the glass with PET-MAD, on its energy's gradient, 6 runs (99 atoms): 2,998 to 3,094 s each on 4 vCPUs (AMD EPYC).", "r²SCAN relaxation of the glass in our DFT code, 6 runs (99 atoms): 210 to 465 s each on 16 vCPUs (AMD EPYC, Intel Xeon).", "levels of the glass in our DFT code, once with HSE06 and twice with dielectric-dependent PBE0, 6 runs (99 atoms): 215 to 635 s each on 16 vCPUs (AMD EPYC, Intel Xeon)."]}